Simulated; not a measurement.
{"formula": "Ce2Ni12P7", "space_group": "P-6", "property": "magnetic ground state among collinear orders", "method": {"name": "r²SCAN", "program": "dft", "known_error": "On compounds of Ce, Yb and the actinides in our tests, it told rightly whether a magnet has a net moment or is an antiferromagnet in 29 of 41, and gave moments to 30 of 43 that have no magnetic order. Its competing phases and elements may have used any of our builds. Put on one zero, their energies agreed within 0.13 meV per atom in nine of ten, but about one magnetic run in fifty ended in another state."}, "notes": ["The moments are spins alone, and a site's is that within a sphere whose radius is about 0.4 of its atom's shortest bond.", "A label such as Ce1 counts that element's sites, in the structure's order.", "The polarisation is averaged over about 0.1 eV.", "r²SCAN leaves the 4f electron of trivalent Ce at the Fermi level, which can make an insulator a metal. A partly filled 4f shell has several states in r²SCAN, and a calculation can end in one that is up to 0.1 eV per atom above the lowest.", "r²SCAN can give a metal moments that are too large, or that the real one lacks, and can choose the wrong order.", "The moment on Ce is the spin alone, without the orbital moment, which opposes the spin and is usually larger."], "caution": "Some of these results are doubtful; see the notes after them.", "structure": {"cell": {"a": 9.022, "c": 3.721}, "sites": [["Ce", "1a", 0, 0, 0], ["Ce", "1d", "1/3", "2/3", 0.5], ["Ni", "3j", 0.0995, 0.3929, 0], ["Ni", "3j", 0.3941, 0.2091, 0], ["Ni", "3k", 0.0466, 0.763, 0.5], ["Ni", "3k", 0.5499, 0.1222, 0.5], ["P", "1e", "2/3", "1/3", 0], ["P", "3j", 0.069, 0.6293, 0], ["P", "3k", 0.2681, 0.038, 0.5]], "relaxed_in": "r²SCAN", "starting_structure": "a calculated one from the Materials Project"}, "values": {"magnetic_order": "ferromagnetic", "kind_of_order_is_decided_in_this_method": false, "net_moment_μB_per_formula_unit": 1.39, "magnetisation_T": 0.062, "site_moments_μB": {"Ce1": 0.3, "Ce2": 0.62, "Ni1": [0.05, 0.02, -0.02], "Ni3": [0.06, 0.02], "Ni4": 0.04}, "spin_polarisation_at_fermi_level_percent": 16, "list_of_orders_from_another_structure_or_filling": [{"order": "spins opposed in 1/3 of the Ce1–Ce2 pairs at 5.53 Å and none of the Ce2–Ce2 pairs at 7.43 Å", "energy_meV_per_magnetic_atom": -25}, {"order": "parallel spins (0.3 μB on Ce)", "energy_meV_per_magnetic_atom": 0}, {"order": "spins opposed in all of the Ce2–Ce2 pairs at 7.43 Å (0.2 μB on only 1/4 of the Ce)", "energy_meV_per_magnetic_atom": 8.8}]}, "ground_state": {"method": "r²SCAN", "program": "dft", "energy_above_hull_meV_per_atom": 24}, "notes_on_the_results": {"notes": ["By their coarse meshes of k-points, the list's energies can be several meV off.", "The magnetic order is undecided, since the lowest states are too close to rank with confidence. One of them has opposed spins and no net moment, and the values are for another.", "This is the lowest state found from seven collinear starts. The list's distances and energies, per magnetic atom, are from rougher runs with fewer k-points, on the structure to which parallel spins first relaxed. With the two compared states relaxed and with the full k-points, the best other state lies 1.6 meV per magnetic atom higher. The list leaves out the state without moments, which lies at +9.0. The atoms that count as magnetic here are half of the Ce.", "Parallel spins gain 36 meV per magnetic atom by a distortion that changes the crystal's symmetry, to which an opposed order led, and the comparison allows for that. Much of that gain may come from another filling of the f orbitals, and not from the atoms' moves.", "A distortion to a lower symmetry shifts atoms by up to 0.01 Å, which is averaged out in the structure that is given.", "The list is from before parallel spins gained 36 meV per magnetic atom, so its differences hold much of that gain, and aren't couplings of the spins."]}}